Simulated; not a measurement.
{"material": "amorphous Ga₀.₇P₀.₃O₁.₈ on Si", "family": "amorphous insulators on silicon, germanium and other cubic channels", "design": {"channel": "Si", "host": "Ga", "guest": "P", "share": 0.3, "nitrogen": 0}, "what": "one periodic stack of amorphous Ga₀.₇P₀.₃O₁.₈ and Si(001), with two interfaces", "formula": "Ga32O99P14Si88", "method": "A stack is periodic, with two abrupt interfaces on Si(001), and has no native oxide, interlayer, hydrogen or fixed charge. The insulator has just enough extra anions to take the electrons of the faces' cut bonds. The insulator was melted and quenched between the faces by the learned potential PET-MAD, with every mass set to 25 u, under restraints that keep the channel whole, its back bonds free of anions, the anions apart and the film unpolarised. Then r²SCAN relaxed it for up to about eight steps at one k-point, with the channel's inner planes held, and lined up the two sides by the potentials at their atoms. The insulator's edges are medians over 6 cells of the glass alone, which PET-MAD quenched and r²SCAN relaxed. They are from PBE0 with 1/ε∞ of exact exchange, in one snapshot of PET-MAD's zero-point and 300 K vibrations. The channel's edges are HSE06's at r²SCAN's lattice, with the valence edge raised as spin–orbit coupling raises r²SCAN's. The code is our DFT code, but for the channel's lattice and spin–orbit shift and the glass's ε∞, which are VASP's.", "check_against_measurements": {"summary": "This method failed its check, against internal photoemission from one group on 12 channels and photoemission from seven groups on silicon. Between channels, a change in the insulator's conduction edge over the channel's valence edge was 0.68 eV off (root mean square), where 0.5 was allowed and predicting no change gives 0.70. A change of insulator was 0.69 eV off for electrons, against 0.64, and 0.87 for holes, against 0.92. Without silica, both were about twice as far off as predicting no change. Against internal photoemission, the conduction edges of insulators other than silica lay 0.5 eV too low on silicon, on average, and 0.5 eV too high on germanium. Barriers for holes were 0.7 eV too high on average, and Al₂O₃'s and HfO₂'s on silicon 0.9 to 2.3 eV too high. Nine of the alloy channels weren't compared, SiGe among them. The channel's gap, which the barrier for electrons subtracts, is unchecked, as are the density, the permittivity and the bonds.", "properties": {}}, "caveats": ["The potential feels no long-range field, and it sets where the ions near the interface end up, and so the interface's dipole. Melting eight pairs again in r²SCAN moved their mean barriers by up to 0.7 eV, and the standard errors leave that out.", "A stack has a gap if r²SCAN gives it over 0.3 eV at its one k-point. The others are averaged in, and the mean is unsound if they are the majority.", "By our own rule, a cell is partly crystallised if its cations' strongest Bragg peak is over half a perfect crystal's. Glassy ones have 0.15 to 0.4 of it, and some lie between.", "The hybrid's gaps of these glasses can miss those of real films by about 2 eV either way. Silica's is 9.9 eV against a measured 8.9 (Afanas'ev and Stesmans, 2000)."], "this_stack": {"electron_barrier_ev": 1.034, "hole_barrier_ev": 4.506, "r2scan_gap_at_one_k_point_ev": 1.235}, "mean_of_all_stacks": {"electron_barrier_ev": null, "hole_barrier_ev": null, "percent_with_a_gap": 30.0}, "partly_crystallised": false, "strongest_bragg_peak_of_the_cations": 0.188, "mean_atom_of_the_channel_faces": {"bonds_to_insulator_anions": 2.0, "bonds_to_insulator_cations": 0.0, "bonds_along_the_face": 0.0, "share_with_under_four_bonds": 0.0}, "largest_force_left_ev_angstrom": 0.351, "quench_ps": 14.7, "structure_from_learned_potential": {"lattice_angstrom": [[10.88, 0.0, 0.0], [0.0, 10.88, 0.0], [0.0, 0.0, 32.869]], "sites_fractional": [["Si", 0.0165, 0.0228, 0.418], ["Si", 0.2211, 0.239, 0.4113], ["Si", 0.0287, 0.5213, 0.4139], ["Si", 0.2345, 0.7267, 0.4183], ["Si", 0.5131, 0.0236, 0.4091], ["Si", 0.7218, 0.2245, 0.4163], ["Si", 0.5353, 0.5062, 0.4188], ["Si", 0.7242, 0.7297, 0.4109], ["Si", 0.1241, 0.3814, 0.3695], ["Si", 0.3698, 0.1333, 0.3714], ["Si", 0.1261, 0.8748, 0.3774], ["Si", 0.3793, 0.6157, 0.3783], ["Si", 0.6293, 0.3717, 0.3727], ["Si", 0.8717, 0.1218, 0.3754], ["Si", 0.6187, 0.8735, 0.3707], ["Si", 0.8778, 0.6252, 0.3739], ["Si", 0.9948, 0.2499, 0.3319], ["Si", 0.2489, 0.9978, 0.3323], ["Si", 0.0012, 0.7531, 0.3328], ["Si", 0.2554, 0.5026, 0.3314], ["Si", 0.4995, 0.2533, 0.3308], ["Si", 0.7496, 0.9988, 0.3316], ["Si", 0.493, 0.7453, 0.332], ["Si", 0.7545, 0.499, 0.3317], ["Si", 0.125, 0.125, 0.2896], ["Si", 0.375, 0.375, 0.2896], ["Si", 0.125, 0.625, 0.2896], ["Si", 0.375, 0.875, 0.2896], ["Si", 0.625, 0.125, 0.2896], ["Si", 0.875, 0.375, 0.2896], ["Si", 0.625, 0.625, 0.2896], ["Si", 0.875, 0.875, 0.2896], ["Si", 0.0, 0.0, 0.2483], ["Si", 0.25, 0.25, 0.2483], ["Si", 0.0, 0.5, 0.2483], ["Si", 0.25, 0.75, 0.2483], ["Si", 0.5, 0.0, 0.2483], ["Si", 0.75, 0.25, 0.2483], ["Si", 0.5, 0.5, 0.2483], ["Si", 0.75, 0.75, 0.2483], ["Si", 0.125, 0.375, 0.2069], ["Si", 0.375, 0.125, 0.2069], ["Si", 0.125, 0.875, 0.2069], ["Si", 0.375, 0.625, 0.2069], ["Si", 0.625, 0.375, 0.2069], ["Si", 0.875, 0.125, 0.2069], ["Si", 0.625, 0.875, 0.2069], ["Si", 0.875, 0.625, 0.2069], ["Si", 0.0, 0.25, 0.1655], ["Si", 0.25, 0.0, 0.1655], ["Si", 0.0, 0.75, 0.1655], ["Si", 0.25, 0.5, 0.1655], ["Si", 0.5, 0.25, 0.1655], ["Si", 0.75, 0.0, 0.1655], ["Si", 0.5, 0.75, 0.1655], ["Si", 0.75, 0.5, 0.1655], ["Si", 0.125, 0.125, 0.1241], ["Si", 0.375, 0.375, 0.1241], ["Si", 0.125, 0.625, 0.1241], ["Si", 0.375, 0.875, 0.1241], ["Si", 0.625, 0.125, 0.1241], ["Si", 0.875, 0.375, 0.1241], ["Si", 0.625, 0.625, 0.1241], ["Si", 0.875, 0.875, 0.1241], ["Si", 0.0041, 0.9959, 0.0819], ["Si", 0.254, 0.2509, 0.0824], ["Si", 0.9992, 0.497, 0.0827], ["Si", 0.2521, 0.7511, 0.0814], ["Si", 0.4994, 0.9981, 0.0826], ["Si", 0.7536, 0.2522, 0.0815], ["Si", 0.5026, 0.4945, 0.0808], ["Si", 0.7517, 0.7494, 0.0824], ["Si", 0.1264, 0.3744, 0.0415], ["Si", 0.3811, 0.1272, 0.0407], ["Si", 0.134, 0.8796, 0.0377], ["Si", 0.3756, 0.6218, 0.0404], ["Si", 0.6344, 0.3759, 0.0368], ["Si", 0.8844, 0.1269, 0.0415], ["Si", 0.6229, 0.8711, 0.0412], ["Si", 0.8764, 0.6221, 0.041], ["Si", 0.0271, 0.2321, 0.9987], ["Si", 0.2414, 0.0302, 0.996], ["Si", 0.0242, 0.7257, 0.0023], ["Si", 0.2261, 0.5204, 0.0], ["Si", 0.5344, 0.2195, 0.999], ["Si", 0.7386, 0.0156, 0.0046], ["Si", 0.5146, 0.7289, 0.9989], ["Si", 0.7343, 0.5303, 0.9945], ["Ga", 0.8802, 0.6356, 0.6848], ["O", 0.4662, 0.5694, 0.8191], ["O", 0.9674, 0.2976, 0.9598], ["O", 0.7245, 0.9669, 0.5179], ["O", 0.5176, 0.1909, 0.5078], ["Ga", 0.5949, 0.3306, 0.497], ["O", 0.57, 0.3672, 0.8066], ["O", 0.7608, 0.743, 0.8246], ["Ga", 0.547, 0.8544, 0.7086], ["O", 0.3367, 0.344, 0.8927], ["Ga", 0.9958, 0.326, 0.9065], ["O", 0.6385, 0.1147, 0.9878], ["Ga", 0.6706, 0.8284, 0.872], ["O", 0.9747, 0.6648, 0.8119], ["O", 0.6195, 0.7638, 0.7518], ["O", 0.9985, 0.9582, 0.923], ["O", 0.1058, 0.3931, 0.7568], ["O", 0.8182, 0.8231, 0.9014], ["O", 0.9799, 0.4451, 0.4526], ["O", 0.7578, 0.2853, 0.4628], ["Ga", 0.0591, 0.499, 0.5485], ["P", 0.2744, 0.9572, 0.8495], ["Ga", 0.9483, 0.9345, 0.7085], ["Ga", 0.6273, 0.2246, 0.7841], ["O", 0.6501, 0.9862, 0.7274], ["O", 0.2406, 0.0861, 0.6434], ["O", 0.0696, 0.2143, 0.876], ["O", 0.3901, 0.9313, 0.5185], ["O", 0.0455, 0.2123, 0.4994], ["O", 0.675, 0.2157, 0.7308], ["O", 0.2792, 0.4519, 0.9583], ["O", 0.3135, 0.9241, 0.8056], ["O", 0.454, 0.4388, 0.5682], ["O", 0.0984, 0.8836, 0.7311], ["O", 0.053, 0.2856, 0.6579], ["P", 0.0249, 0.7781, 0.5484], ["O", 0.1332, 0.1316, 0.9856], ["O", 0.2706, 0.1487, 0.7483], ["Ga", 0.592, 0.6285, 0.6524], ["O", 0.3064, 0.8506, 0.8788], ["P", 0.3297, 0.9185, 0.4765], ["O", 0.2107, 0.4228, 0.5381], ["O", 0.6532, 0.9373, 0.8266], ["O", 0.8741, 0.3306, 0.6137], ["O", 0.3925, 0.9065, 0.7282], ["O", 0.213, 0.9935, 0.4739], ["Ga", 0.2353, 0.2997, 0.7606], ["O", 0.3087, 0.9902, 0.9549], ["O", 0.8583, 0.0796, 0.7186], ["O", 0.8032, 0.1642, 0.5434], ["O", 0.8417, 0.9703, 0.5842], ["Ga", 0.5893, 0.1589, 0.6251], ["O", 0.4311, 0.9592, 0.4457], ["O", 0.619, 0.1868, 0.8763], ["O", 0.0467, 0.1412, 0.5784], ["O", 0.129, 0.6249, 0.4308], ["O", 0.9998, 0.9988, 0.6554], ["P", 0.9851, 0.3898, 0.6355], ["O", 0.8811, 0.8591, 0.7583], ["O", 0.1009, 0.8958, 0.5417], ["O", 0.7876, 0.5068, 0.9489], ["O", 0.8366, 0.0844, 0.8756], ["Ga", 0.8441, 0.8922, 0.4867], ["O", 0.3185, 0.5732, 0.8952], ["O", 0.2937, 0.2958, 0.6206], ["O", 0.6179, 0.1187, 0.427], ["O", 0.946, 0.7723, 0.9613], ["O", 0.1098, 0.1406, 0.4199], ["P", 0.7499, 0.0386, 0.5572], ["Ga", 0.9257, 0.2538, 0.5667], ["Ga", 0.5294, 0.0422, 0.8493], ["O", 0.6318, 0.5486, 0.6039], ["O", 0.7039, 0.1064, 0.6632], ["Ga", 0.3748, 0.0356, 0.767], ["O", 0.9306, 0.3966, 0.5335], ["O", 0.7735, 0.8015, 0.4493], ["O", 0.0953, 0.6591, 0.537], ["Ga", 0.08, 0.1317, 0.634], ["P", 0.4763, 0.4603, 0.7896], ["O", 0.2329, 0.5085, 0.6901], ["P", 0.3464, 0.1688, 0.6302], ["P", 0.8908, 0.8788, 0.936], ["O", 0.1249, 0.6247, 0.9856], ["O", 0.2796, 0.5758, 0.618], ["O", 0.8015, 0.9522, 0.9634], ["O", 0.2685, 0.3022, 0.453], ["P", 0.8415, 0.626, 0.8193], ["O", 0.9859, 0.63, 0.7272], ["O", 0.8783, 0.8026, 0.6714], ["O", 0.4802, 0.2616, 0.9561], ["O", 0.1944, 0.6849, 0.76], ["Ga", 0.1135, 0.0587, 0.5231], ["Ga", 0.9181, 0.3211, 0.4821], ["O", 0.3576, 0.0686, 0.8621], ["O", 0.1236, 0.4476, 0.9018], ["Ga", 0.0247, 0.7548, 0.7653], ["Ga", 0.6651, 0.6015, 0.7455], ["Ga", 0.9202, 0.8842, 0.624], ["O", 0.9942, 0.7637, 0.594], ["O", 0.945, 0.4933, 0.6629], ["Ga", 0.0162, 0.0627, 0.8792], ["O", 0.5735, 0.7924, 0.6593], ["O", 0.5732, 0.4487, 0.8931], ["Ga", 0.1323, 0.541, 0.7347], ["Ga", 0.4057, 0.8935, 0.9234], ["O", 0.2979, 0.7837, 0.4622], ["O", 0.4521, 0.1699, 0.6613], ["O", 0.6229, 0.6295, 0.9878], ["O", 0.2886, 0.7289, 0.6749], ["P", 0.7662, 0.2016, 0.8642], ["O", 0.4177, 0.1145, 0.5931], ["O", 0.0724, 0.4438, 0.6023], ["O", 0.519, 0.4335, 0.4611], ["O", 0.9631, 0.9895, 0.4635], ["O", 0.6287, 0.6224, 0.4258], ["Ga", 0.7195, 0.5384, 0.8999], ["O", 0.6088, 0.3203, 0.6105], ["O", 0.7844, 0.5563, 0.7827], ["O", 0.3525, 0.399, 0.7836], ["O", 0.4508, 0.7717, 0.9575], ["O", 0.6615, 0.4128, 0.5417], ["O", 0.8346, 0.5501, 0.8586], ["O", 0.5498, 0.9367, 0.8954], ["Ga", 0.2065, 0.2888, 0.5032], ["Ga", 0.2975, 0.4329, 0.5885], ["O", 0.7635, 0.2113, 0.8176], ["P", 0.5891, 0.4298, 0.5819], ["O", 0.6308, 0.0586, 0.5806], ["Ga", 0.4743, 0.5793, 0.8744], ["Ga", 0.4174, 0.0973, 0.5366], ["Ga", 0.7274, 0.8637, 0.7815], ["O", 0.717, 0.5884, 0.6918], ["O", 0.1354, 0.9806, 0.849], ["P", 0.261, 0.4513, 0.9105], ["P", 0.3123, 0.5932, 0.6634], ["Ga", 0.2507, 0.8063, 0.724], ["O", 0.5257, 0.5093, 0.749], ["O", 0.9087, 0.7808, 0.5226], ["O", 0.2562, 0.1539, 0.5328], ["O", 0.6095, 0.675, 0.8881], ["O", 0.4475, 0.5562, 0.6693], ["O", 0.5071, 0.109, 0.7954], ["Ga", 0.5027, 0.3017, 0.9046], ["O", 0.8195, 0.314, 0.8863], ["P", 0.7226, 0.0988, 0.7092]]}, "structure_after_r2scan": {"lattice_angstrom": [[10.88, 0.0, 0.0], [0.0, 10.88, 0.0], [0.0, 0.0, 32.869]], "sites_fractional": [["Si", 0.0143, 0.0245, 0.4138], ["Si", 0.218, 0.2428, 0.4112], ["Si", 0.0247, 0.5244, 0.4124], ["Si", 0.2336, 0.724, 0.4165], ["Si", 0.5176, 0.0221, 0.4074], ["Si", 0.7174, 0.2278, 0.4163], ["Si", 0.5373, 0.5145, 0.4181], ["Si", 0.7251, 0.7373, 0.4104], ["Si", 0.122, 0.383, 0.3691], ["Si", 0.3691, 0.1342, 0.373], ["Si", 0.1268, 0.8747, 0.3763], ["Si", 0.38, 0.6168, 0.3777], ["Si", 0.6282, 0.3758, 0.3728], ["Si", 0.8674, 0.1268, 0.3751], ["Si", 0.6207, 0.8753, 0.3687], ["Si", 0.8756, 0.6294, 0.3736], ["Si", 0.9951, 0.2503, 0.3315], ["Si", 0.2504, 0.9994, 0.3323], ["Si", 0.0013, 0.7532, 0.332], ["Si", 0.2556, 0.5028, 0.331], ["Si", 0.4992, 0.2534, 0.3312], ["Si", 0.7504, 0.0007, 0.3305], ["Si", 0.4932, 0.7458, 0.3313], ["Si", 0.7548, 0.5002, 0.3313], ["Si", 0.125, 0.125, 0.2896], ["Si", 0.375, 0.375, 0.2896], ["Si", 0.125, 0.625, 0.2896], ["Si", 0.375, 0.875, 0.2896], ["Si", 0.625, 0.125, 0.2896], ["Si", 0.875, 0.375, 0.2896], ["Si", 0.625, 0.625, 0.2896], ["Si", 0.875, 0.875, 0.2896], ["Si", 0.0, 0.0, 0.2483], ["Si", 0.25, 0.25, 0.2483], ["Si", 0.0, 0.5, 0.2483], ["Si", 0.25, 0.75, 0.2483], ["Si", 0.5, 0.0, 0.2483], ["Si", 0.75, 0.25, 0.2483], ["Si", 0.5, 0.5, 0.2483], ["Si", 0.75, 0.75, 0.2483], ["Si", 0.125, 0.375, 0.2069], ["Si", 0.375, 0.125, 0.2069], ["Si", 0.125, 0.875, 0.2069], ["Si", 0.375, 0.625, 0.2069], ["Si", 0.625, 0.375, 0.2069], ["Si", 0.875, 0.125, 0.2069], ["Si", 0.625, 0.875, 0.2069], ["Si", 0.875, 0.625, 0.2069], ["Si", 0.0, 0.25, 0.1655], ["Si", 0.25, 0.0, 0.1655], ["Si", 0.0, 0.75, 0.1655], ["Si", 0.25, 0.5, 0.1655], ["Si", 0.5, 0.25, 0.1655], ["Si", 0.75, 0.0, 0.1655], ["Si", 0.5, 0.75, 0.1655], ["Si", 0.75, 0.5, 0.1655], ["Si", 0.125, 0.125, 0.1241], ["Si", 0.375, 0.375, 0.1241], ["Si", 0.125, 0.625, 0.1241], ["Si", 0.375, 0.875, 0.1241], ["Si", 0.625, 0.125, 0.1241], ["Si", 0.875, 0.375, 0.1241], ["Si", 0.625, 0.625, 0.1241], ["Si", 0.875, 0.875, 0.1241], ["Si", 0.0024, 0.9968, 0.0824], ["Si", 0.2521, 0.2524, 0.0826], ["Si", 0.9973, 0.4985, 0.0828], ["Si", 0.25, 0.7522, 0.0818], ["Si", 0.4972, 0.9997, 0.083], ["Si", 0.7523, 0.2531, 0.082], ["Si", 0.5015, 0.4954, 0.0815], ["Si", 0.7495, 0.7505, 0.0824], ["Si", 0.1227, 0.3746, 0.0416], ["Si", 0.377, 0.128, 0.0411], ["Si", 0.1308, 0.8809, 0.0381], ["Si", 0.3723, 0.6215, 0.0415], ["Si", 0.6326, 0.3774, 0.0376], ["Si", 0.88, 0.1258, 0.0422], ["Si", 0.6177, 0.8714, 0.0416], ["Si", 0.8722, 0.6224, 0.0408], ["Si", 0.0208, 0.2313, 0.0001], ["Si", 0.2352, 0.0324, 0.9972], ["Si", 0.019, 0.7286, 0.0032], ["Si", 0.2205, 0.5241, 0.0017], ["Si", 0.5307, 0.2221, 0.0009], ["Si", 0.7312, 0.0175, 0.0061], ["Si", 0.5088, 0.7284, 0.9999], ["Si", 0.7284, 0.5311, 0.9949], ["Ga", 0.8654, 0.6579, 0.6838], ["O", 0.4477, 0.5743, 0.8178], ["O", 0.9551, 0.2953, 0.9615], ["O", 0.7199, 0.9839, 0.5181], ["O", 0.4995, 0.2034, 0.5099], ["Ga", 0.5829, 0.3379, 0.497], ["O", 0.5298, 0.3636, 0.8055], ["O", 0.753, 0.747, 0.826], ["Ga", 0.5324, 0.8641, 0.7101], ["O", 0.3231, 0.3417, 0.8952], ["Ga", 0.9839, 0.33, 0.9092], ["O", 0.6344, 0.1181, 0.9879], ["Ga", 0.6583, 0.8279, 0.8743], ["O", 0.9634, 0.6668, 0.8111], ["O", 0.6065, 0.7722, 0.753], ["O", 0.9843, 0.9621, 0.9227], ["O", 0.0842, 0.3994, 0.7541], ["O", 0.8059, 0.8224, 0.9032], ["O", 0.9716, 0.4544, 0.4519], ["O", 0.748, 0.2894, 0.4632], ["Ga", 0.0485, 0.5115, 0.5478], ["P", 0.26, 0.9597, 0.8518], ["Ga", 0.935, 0.9486, 0.7098], ["Ga", 0.6061, 0.2276, 0.7854], ["O", 0.6317, 0.9976, 0.7267], ["O", 0.2257, 0.1089, 0.6486], ["O", 0.0487, 0.2213, 0.8756], ["O", 0.3833, 0.9317, 0.5152], ["O", 0.0272, 0.2196, 0.4972], ["O", 0.6575, 0.225, 0.7327], ["O", 0.275, 0.4603, 0.9591], ["O", 0.2982, 0.924, 0.8079], ["O", 0.4422, 0.454, 0.5676], ["O", 0.0839, 0.8924, 0.7321], ["O", 0.0328, 0.3165, 0.6613], ["P", 0.0245, 0.7973, 0.5468], ["O", 0.1256, 0.1314, 0.9855], ["O", 0.2536, 0.1547, 0.7542], ["Ga", 0.5762, 0.6398, 0.6521], ["O", 0.2883, 0.8528, 0.8811], ["P", 0.3399, 0.9106, 0.4717], ["O", 0.1975, 0.429, 0.5374], ["O", 0.642, 0.9386, 0.8288], ["O", 0.8592, 0.3548, 0.613], ["O", 0.3767, 0.9124, 0.7301], ["O", 0.2298, 0.9896, 0.4606], ["Ga", 0.2134, 0.3072, 0.7608], ["O", 0.302, 0.9949, 0.9555], ["O", 0.8413, 0.0887, 0.723], ["O", 0.7901, 0.1819, 0.5456], ["O", 0.8266, 0.9862, 0.5859], ["Ga", 0.5891, 0.1749, 0.6256], ["O", 0.452, 0.9401, 0.4443], ["O", 0.6029, 0.185, 0.8784], ["O", 0.0364, 0.1694, 0.585], ["O", 0.1259, 0.6265, 0.4299], ["O", 0.987, 0.0237, 0.6591], ["P", 0.9695, 0.4139, 0.6345], ["O", 0.8658, 0.864, 0.7585], ["O", 0.1014, 0.9068, 0.5325], ["O", 0.7777, 0.5052, 0.9485], ["O", 0.8204, 0.0891, 0.8744], ["Ga", 0.8377, 0.9033, 0.4875], ["O", 0.308, 0.5715, 0.8938], ["O", 0.2875, 0.3056, 0.6182], ["O", 0.6176, 0.1186, 0.4274], ["O", 0.9417, 0.7749, 0.9615], ["O", 0.1067, 0.1424, 0.4208], ["P", 0.7388, 0.0555, 0.558], ["Ga", 0.9174, 0.2687, 0.5676], ["Ga", 0.5165, 0.0417, 0.8514], ["O", 0.619, 0.5624, 0.6036], ["O", 0.699, 0.1242, 0.6647], ["Ga", 0.3574, 0.0373, 0.77], ["O", 0.9222, 0.4086, 0.5328], ["O", 0.7789, 0.8194, 0.4465], ["O", 0.086, 0.6717, 0.5377], ["Ga", 0.0665, 0.1608, 0.6387], ["P", 0.4552, 0.469, 0.7868], ["O", 0.214, 0.5204, 0.6874], ["P", 0.3316, 0.1742, 0.627], ["P", 0.8807, 0.8797, 0.9371], ["O", 0.1213, 0.6292, 0.9864], ["O", 0.2694, 0.589, 0.6162], ["O", 0.7918, 0.9514, 0.9647], ["O", 0.2564, 0.3103, 0.4532], ["P", 0.8309, 0.6288, 0.8197], ["O", 0.9691, 0.6395, 0.7266], ["O", 0.8708, 0.823, 0.6703], ["O", 0.476, 0.2717, 0.9587], ["O", 0.1789, 0.6902, 0.7583], ["Ga", 0.1073, 0.0491, 0.4986], ["Ga", 0.9061, 0.3331, 0.4814], ["O", 0.3453, 0.0697, 0.8637], ["O", 0.1134, 0.4486, 0.9047], ["Ga", 0.0108, 0.7607, 0.7651], ["Ga", 0.6557, 0.6109, 0.7455], ["Ga", 0.9206, 0.9105, 0.6241], ["O", 0.0075, 0.8013, 0.5934], ["O", 0.9292, 0.526, 0.6578], ["Ga", 0.9993, 0.0686, 0.8796], ["O", 0.5568, 0.8026, 0.6607], ["O", 0.5606, 0.4454, 0.8902], ["Ga", 0.1152, 0.5474, 0.7327], ["Ga", 0.3918, 0.8897, 0.9255], ["O", 0.3021, 0.7757, 0.4606], ["O", 0.4454, 0.1716, 0.6553], ["O", 0.6184, 0.6318, 0.9877], ["O", 0.2716, 0.7407, 0.6737], ["P", 0.7482, 0.2069, 0.8656], ["O", 0.3779, 0.1081, 0.5887], ["O", 0.0628, 0.4599, 0.6018], ["O", 0.5149, 0.4422, 0.4604], ["O", 0.973, 0.9922, 0.4632], ["O", 0.6299, 0.6313, 0.427], ["Ga", 0.7087, 0.5298, 0.8994], ["O", 0.5951, 0.336, 0.6109], ["O", 0.7705, 0.5611, 0.7833], ["O", 0.3278, 0.4252, 0.7747], ["O", 0.4406, 0.7675, 0.9585], ["O", 0.6496, 0.4238, 0.5415], ["O", 0.8251, 0.551, 0.8583], ["O", 0.5341, 0.9316, 0.8962], ["Ga", 0.1872, 0.2947, 0.5027], ["Ga", 0.2854, 0.4441, 0.5871], ["O", 0.741, 0.2252, 0.8193], ["P", 0.5768, 0.4435, 0.5813], ["O", 0.6169, 0.0743, 0.5808], ["Ga", 0.4639, 0.5787, 0.8732], ["Ga", 0.3941, 0.1001, 0.5333], ["Ga", 0.7159, 0.8666, 0.7841], ["O", 0.7037, 0.6058, 0.6915], ["O", 0.1223, 0.9884, 0.8505], ["P", 0.2513, 0.4531, 0.912], ["P", 0.2963, 0.6052, 0.6619], ["Ga", 0.2349, 0.814, 0.7233], ["O", 0.5202, 0.5148, 0.7484], ["O", 0.9, 0.7966, 0.525], ["O", 0.2328, 0.1445, 0.5228], ["O", 0.6003, 0.671, 0.8871], ["O", 0.4311, 0.5684, 0.6695], ["O", 0.4939, 0.105, 0.797], ["Ga", 0.4886, 0.3026, 0.9064], ["O", 0.7998, 0.3169, 0.8891], ["P", 0.7079, 0.1098, 0.7108]]}, "definitions": "The barrier for holes is the channel's valence edge less the insulator's, and that for electrons is the insulator's conduction edge less the channel's. By our own rule, the glass's valence edge passes over one filled level for every 20 anions, which in oxides usually puts it 0.2 to 0.7 eV under the highest, and with nitrogen can put it further. Its conduction edge passes over up to as many empty levels that are spread over fewer than ten atoms.", "notes_on_the_results": {"why_null": "Most of this design's stacks have no gap, so charge can cross their interfaces and pin the line-up. The mean barriers are left null, as are those of each stack with no gap."}, "run_times": ["r²SCAN and HSE06 on the channel's crystal in our DFT code (8 atoms): 26 s on 16 vCPUs (Intel Xeon).", "melt, quench and vibrations of the glass with PET-MAD, 6 runs (112 atoms): 981 to 3,037 s each on 4 vCPUs (AMD EPYC, Intel Xeon).", "r²SCAN relaxation of the glass in our DFT code, 6 runs (112 atoms): 212 to 988 s each on 16 vCPUs (AMD EPYC, Intel Xeon).", "levels of the glass in our DFT code, once with HSE06 and twice with dielectric-dependent PBE0, 6 runs (112 atoms): 324 to 990 s each on 16 vCPUs (AMD EPYC, Intel Xeon).", "melt and quench of the insulator on the channel with PET-MAD, 10 runs (233 atoms): 658 to 1,664 s each on 16 vCPUs (AMD EPYC, Intel Xeon).", "r²SCAN relaxation of the stack in our DFT code, 10 runs (233 atoms): 128 to 502 s each on 16 vCPUs (AMD EPYC, Intel Xeon)."]}